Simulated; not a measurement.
{"formula": "Be2Sn2As3P", "space_group": "C2", "property": "point defect", "of": {"defect": "As on P's site"}, "method": {"name": "HSE06 supercell at one k-point, with the atoms held where r²SCAN left them after a search in PBEsol, and corrected for its size", "program": "VASP 6.6.1, with our DFT code for the band gap and the permittivities, and pydefect 0.10.1 for the correction"}, "notes": ["Charges from +2 to −2 were calculated, in a supercell of 48 atoms whose images lie 10.4 Å apart. There, at one mean-value k-point, away from Γ, VASP relaxed 15 defect structures with PBEsol, and then, with r²SCAN, the best at each charge that the defect held. A relaxation stops, often at its first step in the second functional, once it is predicted to gain under 4 meV more in the first or 8 meV in the second, and that gain is counted. One that runs out of steps may have up to 50 meV left. The size correction (after Kumagai and Oba) uses a static permittivity of 12.8 to 13.1 by axis.", "An electron that might trap itself beside it wasn't sought. Only the nearest neighbours are listed, so longer bonds may be left out."], "structure": {"cell": {"a": 12.473, "b": 5.562, "c": 5.561, "beta": 116.28}, "sites": [["Be", "4c", 0.1214, 0, 0.3804], ["Sn", "4c", 0.1241, 0.4876, 0.87], ["As", "2a", 0, 0.7955, 0], ["As", "4c", 0.2499, 0.7439, 0.6952], ["P", "2b", 0, 0.1954, 0.5]], "relaxed_in": "r²SCAN", "starting_structure": "a calculated one from the Open Quantum Materials Database"}, "values": {"host_band_gap_eV": 1.36, "stable_charges": [0], "transition_levels": []}, "ground_state": {"method": "r²SCAN", "program": "our DFT code", "energy_above_hull_meV_per_atom": 3, "magnetic_order": "none"}, "notes_on_the_results": {"notes": ["VASP then ran HSE06 on one of the defect's structures and on the perfect cell, with the atoms held. Those are the states that were stable in r²SCAN or might become so, and the hybrid hasn't tested any other charge. The valence-band top is the perfect cell's highest level, moved by r²SCAN's step from its k-point to the true top, and the gap of 1.4 eV is HSE06's by our DFT code. These values leave out spin–orbit coupling, which narrows the ground state's gap by 0.09 eV.", "The defect is neutral at every Fermi level, with no level found in the gap. No positive state was found to be stable in the gap. No negative state was found to be stable in the gap.", "Counting from the valence-band top, the study from r²SCAN's energies, in the same gap, has no level in the gap.", "At a charge of 0, it has 2 Be at 2.26 Å and 2 Sn at 2.61 Å, where P had 2 Be at 2.19 Å and 2 Sn at 2.54 Å.", "The remaining notes are on the crystal's structure and ground state.", "At its size, the gap in r²SCAN is typically 20 to 40% too narrow, by our tests, and can be under half the real one."], "on_the_method": {"known_error": "This sort of defect wasn't checked systematically, but donors' levels deeper than 0.1 eV were 0.3 eV from measured ones on average, and anion vacancies' 0.5 eV."}}, "run_times": {"this_property": ["Our DFT code, r²SCAN single point (8 atoms, 48 k-points): 5 s on 4 vCPUs (AMD EPYC 9R45).", "Our DFT code, HSE06 single point with band energies (8 atoms, 5×5×5 k-mesh, bands at 3 k-points): 2.9 min on 16 vCPUs (AMD EPYC).", "Our DFT code, r²SCAN single point with band energies (8 atoms, 135 k-points, bands at 4 k-points): 10 s on 4 vCPUs (Intel Xeon 6975P-C).", "Our DFT code, r²SCAN DFPT Γ-point phonons, permittivity and Born charges with their ground state (8 atoms, 128 k-points, 432-point k-mesh for the density and further k-points of its own for the field's response): 55 s on 16 vCPUs (AMD EPYC).", "pydefect, finite-size charge corrections, 12 runs: 2 to 3 s each on 4 vCPUs (AMD EPYC), summing to 26 s.", "Its runs, timed or not, include those on the perfect crystal, and the semilocal search for the defect's structures."]}}